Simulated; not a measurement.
{"series": "X–H + HF → X–F + H₂ (X is the site's own atom), at the dangling bond that H106 leaves in a stack of SiO₂ on relaxed Si₀.₇₅Ge₀.₂₅(001), and in stacks of the same bonding, by the channel's share of Ge", "what_changes": "the channel's share of Ge", "about": "These values are gathered from the members' own records, and the series may have further members that aren't given here. A pair of members is compared in the methods that have both. The methods disagree on it if two put it in opposite orders, each by more than any stated margin, and it's otherwise too close to tell if one is within that margin. Signs are counted likewise. A percentage is null where the mean size is within the margin. Agreement between methods doesn't show that they're right.", "quantities": [{"quantity": "the barrier from the start, in eV", "methods_and_checks": [{"for": ["50%: a dangling bond on Ge, backed by two Si and one Ge, with Si₀.₅Ge₀.₅"], "about": "Plane-wave PAW DFT, with waves that fade out about a cutoff of 510 eV and end at 561, the one k-point (¼, ¼, ¼) and 0.01 eV of Gaussian smearing. A learned potential proposed each route, and r²SCAN and HSE06 each relaxed its ends and its elastic band, unless a member's note says otherwise. The other hybrids are single points on HSE06's path, and the other functionals on r²SCAN's. Each member has its own lowest route, so the partner atoms can differ, as well as what the series changes. A route has a start and an end. Each is this route's own local minimum, with the reactants or the products side by side, and their lowest form can lie well under it. A site alone was relaxed once from the clean stack's structure, with no search for lower forms. Against 10 measured activation energies of H₂'s reaction with dangling bonds and of the H's loss, with zero-point terms, HSE06 was 0.35 eV off on average (16% of their size). That missed our marks, but beat predicting no change between like cases. The others' mean misses were: HISS 0.36 eV (17%), r²SCAN 0.39 eV (18%). At the Si and Ge of a channel, its barriers counted from H₂ in the gas were on average 0.33 eV too low (21%), and its energies to free an H atom 0.48 eV too high (18%). Some of the measured barriers count from H₂ dissolved in the oxide, which could move that first error by 0.1 eV (6%) either way. Those are all in Si, SiGe, SiC or SiO₂, and no other material's, passivant's or step's energy was checked."}, {"for": ["75%: a dangling bond on Ge, backed by two Si and one Ge, with Si₀.₂₅Ge₀.₇₅"], "about": "Plane-wave PAW DFT, with waves that fade out about a cutoff of 510 eV and end at 561, the one k-point (¼, ¼, ¼) and 0.01 eV of Gaussian smearing. A learned potential proposed each route, and r²SCAN and HSE06 each relaxed its ends and its elastic band, unless a member's note says otherwise. The other hybrids are single points on HSE06's path, and the other functionals on r²SCAN's. Each member has its own lowest route, so the partner atoms can differ, as well as what the series changes. A route has a start and an end. Each is this route's own local minimum, with the reactants or the products side by side, and their lowest form can lie well under it. A site alone was relaxed once from the clean stack's structure, with no search for lower forms. Against 10 measured activation energies of H₂'s reaction with dangling bonds and of the H's loss, with zero-point terms, HSE06 was 0.35 eV off on average (16% of their size). That missed our marks, but beat predicting no change between like cases. The others' mean misses were: HISS 0.36 eV (17%), r²SCAN 0.39 eV (18%). At the Si and Ge of a channel, its barriers counted from H₂ in the gas were on average 0.33 eV too low (21%), and its energies to free an H atom 0.48 eV too high (18%). Some of the measured barriers count from H₂ dissolved in the oxide, which could move that first error by 0.1 eV (6%) either way. Those are all in Si, SiGe, SiC or SiO₂, and no other material's, passivant's or step's energy was checked. On SiO₂ on relaxed Si₀.₂₅Ge₀.₇₅(001): The alloy's order has two planes of pure Ge and two of half Ge in turn, which a trend with depth will follow."}], "members": [{"member": "50%: a dangling bond on Ge, backed by two Si and one Ge, with Si₀.₅Ge₀.₅", "HSE06": 1.9, "HISS": 2.07, "r²SCAN": 1.8, "r²SCAN+rVV10": 1.79, "RPBE": 1.74}, {"member": "75%: a dangling bond on Ge, backed by two Si and one Ge, with Si₀.₂₅Ge₀.₇₅", "note": "In HSE06 and r²SCAN the program warned that an end may lie above its minimum, which would make the barrier from it too low.", "HSE06": 1.86, "HISS": 2.03, "r²SCAN": 1.75, "r²SCAN+rVV10": 1.74, "RPBE": 1.69}], "agreement": {"margin": 0.05, "all methods": {"on_each_member's_sign": {"agree": 2, "disagree": 0}, "on_each_pair's_order": {"agree": 0, "disagree": 0, "too_close_to_tell": 1}}, "HISS against HSE06": {"on_each_member's_sign": {"agree": 2, "disagree": 0}, "on_each_pair's_order": {"agree": 0, "disagree": 0, "too_close_to_tell": 1}, "mean_difference": 0.17, "mean_absolute_difference_as_percent_of_the_mean_size": 9.0, "mean_absolute_difference_in_changes_between_members_as_percent_of_their_mean_size": null}, "r²SCAN against HSE06": {"on_each_member's_sign": {"agree": 2, "disagree": 0}, "on_each_pair's_order": {"agree": 0, "disagree": 0, "too_close_to_tell": 1}, "mean_difference": -0.105, "mean_absolute_difference_as_percent_of_the_mean_size": 5.6, "mean_absolute_difference_in_changes_between_members_as_percent_of_their_mean_size": null}, "r²SCAN+rVV10 against HSE06": {"on_each_member's_sign": {"agree": 2, "disagree": 0}, "on_each_pair's_order": {"agree": 0, "disagree": 0, "too_close_to_tell": 1}, "mean_difference": -0.115, "mean_absolute_difference_as_percent_of_the_mean_size": 6.1, "mean_absolute_difference_in_changes_between_members_as_percent_of_their_mean_size": null}, "RPBE against HSE06": {"on_each_member's_sign": {"agree": 2, "disagree": 0}, "on_each_pair's_order": {"agree": 0, "disagree": 0, "too_close_to_tell": 1}, "mean_difference": -0.165, "mean_absolute_difference_as_percent_of_the_mean_size": 8.8, "mean_absolute_difference_in_changes_between_members_as_percent_of_their_mean_size": null}}}, {"quantity": "the reverse barrier, in eV", "methods_and_checks": [{"for": ["50%: a dangling bond on Ge, backed by two Si and one Ge, with Si₀.₅Ge₀.₅"], "about": "Plane-wave PAW DFT, with waves that fade out about a cutoff of 510 eV and end at 561, the one k-point (¼, ¼, ¼) and 0.01 eV of Gaussian smearing. A learned potential proposed each route, and r²SCAN and HSE06 each relaxed its ends and its elastic band, unless a member's note says otherwise. The other hybrids are single points on HSE06's path, and the other functionals on r²SCAN's. Each member has its own lowest route, so the partner atoms can differ, as well as what the series changes. A route has a start and an end. Each is this route's own local minimum, with the reactants or the products side by side, and their lowest form can lie well under it. A site alone was relaxed once from the clean stack's structure, with no search for lower forms. Against 10 measured activation energies of H₂'s reaction with dangling bonds and of the H's loss, with zero-point terms, HSE06 was 0.35 eV off on average (16% of their size). That missed our marks, but beat predicting no change between like cases. The others' mean misses were: HISS 0.36 eV (17%), r²SCAN 0.39 eV (18%). At the Si and Ge of a channel, its barriers counted from H₂ in the gas were on average 0.33 eV too low (21%), and its energies to free an H atom 0.48 eV too high (18%). Some of the measured barriers count from H₂ dissolved in the oxide, which could move that first error by 0.1 eV (6%) either way. Those are all in Si, SiGe, SiC or SiO₂, and no other material's, passivant's or step's energy was checked."}, {"for": ["75%: a dangling bond on Ge, backed by two Si and one Ge, with Si₀.₂₅Ge₀.₇₅"], "about": "Plane-wave PAW DFT, with waves that fade out about a cutoff of 510 eV and end at 561, the one k-point (¼, ¼, ¼) and 0.01 eV of Gaussian smearing. A learned potential proposed each route, and r²SCAN and HSE06 each relaxed its ends and its elastic band, unless a member's note says otherwise. The other hybrids are single points on HSE06's path, and the other functionals on r²SCAN's. Each member has its own lowest route, so the partner atoms can differ, as well as what the series changes. A route has a start and an end. Each is this route's own local minimum, with the reactants or the products side by side, and their lowest form can lie well under it. A site alone was relaxed once from the clean stack's structure, with no search for lower forms. Against 10 measured activation energies of H₂'s reaction with dangling bonds and of the H's loss, with zero-point terms, HSE06 was 0.35 eV off on average (16% of their size). That missed our marks, but beat predicting no change between like cases. The others' mean misses were: HISS 0.36 eV (17%), r²SCAN 0.39 eV (18%). At the Si and Ge of a channel, its barriers counted from H₂ in the gas were on average 0.33 eV too low (21%), and its energies to free an H atom 0.48 eV too high (18%). Some of the measured barriers count from H₂ dissolved in the oxide, which could move that first error by 0.1 eV (6%) either way. Those are all in Si, SiGe, SiC or SiO₂, and no other material's, passivant's or step's energy was checked. On SiO₂ on relaxed Si₀.₂₅Ge₀.₇₅(001): The alloy's order has two planes of pure Ge and two of half Ge in turn, which a trend with depth will follow."}], "members": [{"member": "50%: a dangling bond on Ge, backed by two Si and one Ge, with Si₀.₅Ge₀.₅", "HSE06": 0.98, "HISS": 1.08, "r²SCAN": 0.92, "r²SCAN+rVV10": 0.91, "RPBE": 0.89}, {"member": "75%: a dangling bond on Ge, backed by two Si and one Ge, with Si₀.₂₅Ge₀.₇₅", "note": "In HSE06 and r²SCAN the program warned that an end may lie above its minimum, which would make the barrier from it too low.", "HSE06": 0.97, "HISS": 1.08, "r²SCAN": 0.92, "r²SCAN+rVV10": 0.91, "RPBE": 0.88}], "agreement": {"margin": 0.05, "all methods": {"on_each_member's_sign": {"agree": 2, "disagree": 0}, "on_each_pair's_order": {"agree": 0, "disagree": 0, "too_close_to_tell": 1}}, "HISS against HSE06": {"on_each_member's_sign": {"agree": 2, "disagree": 0}, "on_each_pair's_order": {"agree": 0, "disagree": 0, "too_close_to_tell": 1}, "mean_difference": 0.105, "mean_absolute_difference_as_percent_of_the_mean_size": 10.8, "mean_absolute_difference_in_changes_between_members_as_percent_of_their_mean_size": null}, "r²SCAN against HSE06": {"on_each_member's_sign": {"agree": 2, "disagree": 0}, "on_each_pair's_order": {"agree": 0, "disagree": 0, "too_close_to_tell": 1}, "mean_difference": -0.055, "mean_absolute_difference_as_percent_of_the_mean_size": 5.6, "mean_absolute_difference_in_changes_between_members_as_percent_of_their_mean_size": null}, "r²SCAN+rVV10 against HSE06": {"on_each_member's_sign": {"agree": 2, "disagree": 0}, "on_each_pair's_order": {"agree": 0, "disagree": 0, "too_close_to_tell": 1}, "mean_difference": -0.065, "mean_absolute_difference_as_percent_of_the_mean_size": 6.7, "mean_absolute_difference_in_changes_between_members_as_percent_of_their_mean_size": null}, "RPBE against HSE06": {"on_each_member's_sign": {"agree": 2, "disagree": 0}, "on_each_pair's_order": {"agree": 0, "disagree": 0, "too_close_to_tell": 1}, "mean_difference": -0.09, "mean_absolute_difference_as_percent_of_the_mean_size": 9.2, "mean_absolute_difference_in_changes_between_members_as_percent_of_their_mean_size": null}}}, {"quantity": "the reaction energy, in eV", "methods_and_checks": [{"for": ["50%: a dangling bond on Ge, backed by two Si and one Ge, with Si₀.₅Ge₀.₅"], "about": "Plane-wave PAW DFT, with waves that fade out about a cutoff of 510 eV and end at 561, the one k-point (¼, ¼, ¼) and 0.01 eV of Gaussian smearing. A learned potential proposed each route, and r²SCAN and HSE06 each relaxed its ends and its elastic band, unless a member's note says otherwise. The other hybrids are single points on HSE06's path, and the other functionals on r²SCAN's. Each member has its own lowest route, so the partner atoms can differ, as well as what the series changes. A route has a start and an end. Each is this route's own local minimum, with the reactants or the products side by side, and their lowest form can lie well under it. A site alone was relaxed once from the clean stack's structure, with no search for lower forms. Against 10 measured activation energies of H₂'s reaction with dangling bonds and of the H's loss, with zero-point terms, HSE06 was 0.35 eV off on average (16% of their size). That missed our marks, but beat predicting no change between like cases. The others' mean misses were: HISS 0.36 eV (17%), r²SCAN 0.39 eV (18%). At the Si and Ge of a channel, its barriers counted from H₂ in the gas were on average 0.33 eV too low (21%), and its energies to free an H atom 0.48 eV too high (18%). Some of the measured barriers count from H₂ dissolved in the oxide, which could move that first error by 0.1 eV (6%) either way. Those are all in Si, SiGe, SiC or SiO₂, and no other material's, passivant's or step's energy was checked."}, {"for": ["75%: a dangling bond on Ge, backed by two Si and one Ge, with Si₀.₂₅Ge₀.₇₅"], "about": "Plane-wave PAW DFT, with waves that fade out about a cutoff of 510 eV and end at 561, the one k-point (¼, ¼, ¼) and 0.01 eV of Gaussian smearing. A learned potential proposed each route, and r²SCAN and HSE06 each relaxed its ends and its elastic band, unless a member's note says otherwise. The other hybrids are single points on HSE06's path, and the other functionals on r²SCAN's. Each member has its own lowest route, so the partner atoms can differ, as well as what the series changes. A route has a start and an end. Each is this route's own local minimum, with the reactants or the products side by side, and their lowest form can lie well under it. A site alone was relaxed once from the clean stack's structure, with no search for lower forms. Against 10 measured activation energies of H₂'s reaction with dangling bonds and of the H's loss, with zero-point terms, HSE06 was 0.35 eV off on average (16% of their size). That missed our marks, but beat predicting no change between like cases. The others' mean misses were: HISS 0.36 eV (17%), r²SCAN 0.39 eV (18%). At the Si and Ge of a channel, its barriers counted from H₂ in the gas were on average 0.33 eV too low (21%), and its energies to free an H atom 0.48 eV too high (18%). Some of the measured barriers count from H₂ dissolved in the oxide, which could move that first error by 0.1 eV (6%) either way. Those are all in Si, SiGe, SiC or SiO₂, and no other material's, passivant's or step's energy was checked. On SiO₂ on relaxed Si₀.₂₅Ge₀.₇₅(001): The alloy's order has two planes of pure Ge and two of half Ge in turn, which a trend with depth will follow."}], "members": [{"member": "50%: a dangling bond on Ge, backed by two Si and one Ge, with Si₀.₅Ge₀.₅", "HSE06": 0.92, "HISS": 0.98, "r²SCAN": 0.88, "r²SCAN+rVV10": 0.88, "RPBE": 0.85}, {"member": "75%: a dangling bond on Ge, backed by two Si and one Ge, with Si₀.₂₅Ge₀.₇₅", "note": "In HSE06 and r²SCAN the program warned that an end may lie above its minimum, which would make the barrier from it too low.", "HSE06": 0.89, "HISS": 0.95, "r²SCAN": 0.83, "r²SCAN+rVV10": 0.83, "RPBE": 0.81}], "agreement": {"margin": 0.05, "all methods": {"on_each_member's_sign": {"agree": 2, "disagree": 0}, "on_each_pair's_order": {"agree": 0, "disagree": 0, "too_close_to_tell": 1}}, "HISS against HSE06": {"on_each_member's_sign": {"agree": 2, "disagree": 0}, "on_each_pair's_order": {"agree": 0, "disagree": 0, "too_close_to_tell": 1}, "mean_difference": 0.06, "mean_absolute_difference_as_percent_of_the_mean_size": 6.6, "mean_absolute_difference_in_changes_between_members_as_percent_of_their_mean_size": null}, "r²SCAN against HSE06": {"on_each_member's_sign": {"agree": 2, "disagree": 0}, "on_each_pair's_order": {"agree": 0, "disagree": 0, "too_close_to_tell": 1}, "mean_difference": -0.05, "mean_absolute_difference_as_percent_of_the_mean_size": 5.5, "mean_absolute_difference_in_changes_between_members_as_percent_of_their_mean_size": null}, "r²SCAN+rVV10 against HSE06": {"on_each_member's_sign": {"agree": 2, "disagree": 0}, "on_each_pair's_order": {"agree": 0, "disagree": 0, "too_close_to_tell": 1}, "mean_difference": -0.05, "mean_absolute_difference_as_percent_of_the_mean_size": 5.5, "mean_absolute_difference_in_changes_between_members_as_percent_of_their_mean_size": null}, "RPBE against HSE06": {"on_each_member's_sign": {"agree": 2, "disagree": 0}, "on_each_pair's_order": {"agree": 0, "disagree": 0, "too_close_to_tell": 1}, "mean_difference": -0.075, "mean_absolute_difference_as_percent_of_the_mean_size": 8.3, "mean_absolute_difference_in_changes_between_members_as_percent_of_their_mean_size": null}}}, {"quantity": "the top's height over the separated reactants, with the site neutral, any molecule in the gas and any carrier at the band edge of the material that each member names, in eV", "methods_and_checks": [{"for": ["50%: a dangling bond on Ge, backed by two Si and one Ge, with Si₀.₅Ge₀.₅"], "about": "Plane-wave PAW DFT, with waves that fade out about a cutoff of 510 eV and end at 561, the one k-point (¼, ¼, ¼) and 0.01 eV of Gaussian smearing. A learned potential proposed each route, and r²SCAN and HSE06 each relaxed its ends and its elastic band, unless a member's note says otherwise. The other hybrids are single points on HSE06's path, and the other functionals on r²SCAN's. Each member has its own lowest route, so the partner atoms can differ, as well as what the series changes. A route has a start and an end. Each is this route's own local minimum, with the reactants or the products side by side, and their lowest form can lie well under it. A site alone was relaxed once from the clean stack's structure, with no search for lower forms. Against 10 measured activation energies of H₂'s reaction with dangling bonds and of the H's loss, with zero-point terms, HSE06 was 0.35 eV off on average (16% of their size). That missed our marks, but beat predicting no change between like cases. The others' mean misses were: HISS 0.36 eV (17%), r²SCAN 0.39 eV (18%). At the Si and Ge of a channel, its barriers counted from H₂ in the gas were on average 0.33 eV too low (21%), and its energies to free an H atom 0.48 eV too high (18%). Some of the measured barriers count from H₂ dissolved in the oxide, which could move that first error by 0.1 eV (6%) either way. Those are all in Si, SiGe, SiC or SiO₂, and no other material's, passivant's or step's energy was checked."}, {"for": ["75%: a dangling bond on Ge, backed by two Si and one Ge, with Si₀.₂₅Ge₀.₇₅"], "about": "Plane-wave PAW DFT, with waves that fade out about a cutoff of 510 eV and end at 561, the one k-point (¼, ¼, ¼) and 0.01 eV of Gaussian smearing. A learned potential proposed each route, and r²SCAN and HSE06 each relaxed its ends and its elastic band, unless a member's note says otherwise. The other hybrids are single points on HSE06's path, and the other functionals on r²SCAN's. Each member has its own lowest route, so the partner atoms can differ, as well as what the series changes. A route has a start and an end. Each is this route's own local minimum, with the reactants or the products side by side, and their lowest form can lie well under it. A site alone was relaxed once from the clean stack's structure, with no search for lower forms. Against 10 measured activation energies of H₂'s reaction with dangling bonds and of the H's loss, with zero-point terms, HSE06 was 0.35 eV off on average (16% of their size). That missed our marks, but beat predicting no change between like cases. The others' mean misses were: HISS 0.36 eV (17%), r²SCAN 0.39 eV (18%). At the Si and Ge of a channel, its barriers counted from H₂ in the gas were on average 0.33 eV too low (21%), and its energies to free an H atom 0.48 eV too high (18%). Some of the measured barriers count from H₂ dissolved in the oxide, which could move that first error by 0.1 eV (6%) either way. Those are all in Si, SiGe, SiC or SiO₂, and no other material's, passivant's or step's energy was checked. On SiO₂ on relaxed Si₀.₂₅Ge₀.₇₅(001): The alloy's order has two planes of pure Ge and two of half Ge in turn, which a trend with depth will follow."}], "members": [{"member": "50%: a dangling bond on Ge, backed by two Si and one Ge, with Si₀.₅Ge₀.₅", "HSE06": 1.82, "HISS": 1.94, "r²SCAN": 1.55, "r²SCAN+rVV10": 1.39, "RPBE": 1.91}, {"member": "75%: a dangling bond on Ge, backed by two Si and one Ge, with Si₀.₂₅Ge₀.₇₅", "note": "In HSE06 and r²SCAN the program warned that an end may lie above its minimum, which would make the barrier from it too low.", "HSE06": 1.76, "HISS": 1.88, "r²SCAN": 1.49, "r²SCAN+rVV10": 1.33, "RPBE": 1.84}], "agreement": {"margin": 0.05, "all methods": {"on_each_member's_sign": {"agree": 2, "disagree": 0}, "on_each_pair's_order": {"agree": 1, "disagree": 0}}, "HISS against HSE06": {"on_each_member's_sign": {"agree": 2, "disagree": 0}, "on_each_pair's_order": {"agree": 1, "disagree": 0}, "mean_difference": 0.12, "mean_absolute_difference_as_percent_of_the_mean_size": 6.7, "mean_absolute_difference_in_changes_between_members_as_percent_of_their_mean_size": 0.0}, "r²SCAN against HSE06": {"on_each_member's_sign": {"agree": 2, "disagree": 0}, "on_each_pair's_order": {"agree": 1, "disagree": 0}, "mean_difference": -0.27, "mean_absolute_difference_as_percent_of_the_mean_size": 15.1, "mean_absolute_difference_in_changes_between_members_as_percent_of_their_mean_size": 0.0}, "r²SCAN+rVV10 against HSE06": {"on_each_member's_sign": {"agree": 2, "disagree": 0}, "on_each_pair's_order": {"agree": 1, "disagree": 0}, "mean_difference": -0.43, "mean_absolute_difference_as_percent_of_the_mean_size": 24.0, "mean_absolute_difference_in_changes_between_members_as_percent_of_their_mean_size": 0.0}, "RPBE against HSE06": {"on_each_member's_sign": {"agree": 2, "disagree": 0}, "on_each_pair's_order": {"agree": 1, "disagree": 0}, "mean_difference": 0.085, "mean_absolute_difference_as_percent_of_the_mean_size": 4.7, "mean_absolute_difference_in_changes_between_members_as_percent_of_their_mean_size": 16.7}}}, {"quantity": "the reaction energy between the separated reactants and products, in eV", "methods_and_checks": [{"for": ["50%: a dangling bond on Ge, backed by two Si and one Ge, with Si₀.₅Ge₀.₅"], "about": "Plane-wave PAW DFT, with waves that fade out about a cutoff of 510 eV and end at 561, the one k-point (¼, ¼, ¼) and 0.01 eV of Gaussian smearing. A learned potential proposed each route, and r²SCAN and HSE06 each relaxed its ends and its elastic band, unless a member's note says otherwise. The other hybrids are single points on HSE06's path, and the other functionals on r²SCAN's. Each member has its own lowest route, so the partner atoms can differ, as well as what the series changes. A route has a start and an end. Each is this route's own local minimum, with the reactants or the products side by side, and their lowest form can lie well under it. A site alone was relaxed once from the clean stack's structure, with no search for lower forms. Against 10 measured activation energies of H₂'s reaction with dangling bonds and of the H's loss, with zero-point terms, HSE06 was 0.35 eV off on average (16% of their size). That missed our marks, but beat predicting no change between like cases. The others' mean misses were: HISS 0.36 eV (17%), r²SCAN 0.39 eV (18%). At the Si and Ge of a channel, its barriers counted from H₂ in the gas were on average 0.33 eV too low (21%), and its energies to free an H atom 0.48 eV too high (18%). Some of the measured barriers count from H₂ dissolved in the oxide, which could move that first error by 0.1 eV (6%) either way. Those are all in Si, SiGe, SiC or SiO₂, and no other material's, passivant's or step's energy was checked."}, {"for": ["75%: a dangling bond on Ge, backed by two Si and one Ge, with Si₀.₂₅Ge₀.₇₅"], "about": "Plane-wave PAW DFT, with waves that fade out about a cutoff of 510 eV and end at 561, the one k-point (¼, ¼, ¼) and 0.01 eV of Gaussian smearing. A learned potential proposed each route, and r²SCAN and HSE06 each relaxed its ends and its elastic band, unless a member's note says otherwise. The other hybrids are single points on HSE06's path, and the other functionals on r²SCAN's. Each member has its own lowest route, so the partner atoms can differ, as well as what the series changes. A route has a start and an end. Each is this route's own local minimum, with the reactants or the products side by side, and their lowest form can lie well under it. A site alone was relaxed once from the clean stack's structure, with no search for lower forms. Against 10 measured activation energies of H₂'s reaction with dangling bonds and of the H's loss, with zero-point terms, HSE06 was 0.35 eV off on average (16% of their size). That missed our marks, but beat predicting no change between like cases. The others' mean misses were: HISS 0.36 eV (17%), r²SCAN 0.39 eV (18%). At the Si and Ge of a channel, its barriers counted from H₂ in the gas were on average 0.33 eV too low (21%), and its energies to free an H atom 0.48 eV too high (18%). Some of the measured barriers count from H₂ dissolved in the oxide, which could move that first error by 0.1 eV (6%) either way. Those are all in Si, SiGe, SiC or SiO₂, and no other material's, passivant's or step's energy was checked. On SiO₂ on relaxed Si₀.₂₅Ge₀.₇₅(001): The alloy's order has two planes of pure Ge and two of half Ge in turn, which a trend with depth will follow."}], "members": [{"member": "50%: a dangling bond on Ge, backed by two Si and one Ge, with Si₀.₅Ge₀.₅", "HSE06": -0.16, "HISS": -0.17, "r²SCAN": -0.38, "r²SCAN+rVV10": -0.43, "RPBE": -0.21}, {"member": "75%: a dangling bond on Ge, backed by two Si and one Ge, with Si₀.₂₅Ge₀.₇₅", "note": "In HSE06 and r²SCAN the program warned that an end may lie above its minimum, which would make the barrier from it too low.", "HSE06": -0.18, "HISS": -0.19, "r²SCAN": -0.4, "r²SCAN+rVV10": -0.45, "RPBE": -0.24}], "agreement": {"margin": 0.05, "all methods": {"on_each_member's_sign": {"agree": 2, "disagree": 0}, "on_each_pair's_order": {"agree": 0, "disagree": 0, "too_close_to_tell": 1}}, "HISS against HSE06": {"on_each_member's_sign": {"agree": 2, "disagree": 0}, "on_each_pair's_order": {"agree": 0, "disagree": 0, "too_close_to_tell": 1}, "mean_difference": -0.01, "mean_absolute_difference_as_percent_of_the_mean_size": 5.9, "mean_absolute_difference_in_changes_between_members_as_percent_of_their_mean_size": null}, "r²SCAN against HSE06": {"on_each_member's_sign": {"agree": 2, "disagree": 0}, "on_each_pair's_order": {"agree": 0, "disagree": 0, "too_close_to_tell": 1}, "mean_difference": -0.22, "mean_absolute_difference_as_percent_of_the_mean_size": 129.4, "mean_absolute_difference_in_changes_between_members_as_percent_of_their_mean_size": null}, "r²SCAN+rVV10 against HSE06": {"on_each_member's_sign": {"agree": 2, "disagree": 0}, "on_each_pair's_order": {"agree": 0, "disagree": 0, "too_close_to_tell": 1}, "mean_difference": -0.27, "mean_absolute_difference_as_percent_of_the_mean_size": 158.8, "mean_absolute_difference_in_changes_between_members_as_percent_of_their_mean_size": null}, "RPBE against HSE06": {"on_each_member's_sign": {"agree": 2, "disagree": 0}, "on_each_pair's_order": {"agree": 0, "disagree": 0, "too_close_to_tell": 1}, "mean_difference": -0.055, "mean_absolute_difference_as_percent_of_the_mean_size": 32.4, "mean_absolute_difference_in_changes_between_members_as_percent_of_their_mean_size": null}}}]}